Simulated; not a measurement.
{"formula": "La3Ag3Ga2", "space_group": "Cmcm", "property": "Bader charges", "method": {"name": "r²SCAN, with Bader's analysis of the density", "program": "our DFT code", "known_error": "In our tests on over 100 crystals, our DFT code's and VASP's mean charges of an element differed by 0.01 e in the median, and by about 0.3 e at most, in perchlorates, where our DFT code's match a calculation with all the electrons."}, "notes": ["Sites are numbered by element in the order of the structure's list, and are given only where an element's atoms differ by 0.05 e or more.", "A Bader charge is not an oxidation state: in a salt it's usually smaller, and in an alloy it also counts how the atoms share the space.", "Our own script averages the atoms' charges, and gives any maximum of the density on a bond between two like atoms of a non-metal or metalloid to those atoms.", "Electrons between the atoms, as in an electride, count as an atom's unless the density has a maximum there."], "values": {"mean_charges_e": {"La": 1.39, "Ag": -0.97, "Ga": -0.62}, "charges_of_unlike_sites_e": {"La1": 1.33, "La2": 1.41, "Ag1": -1.23, "Ag2": -0.85}, "mean_basin_volumes_Å3": {"La": 25.3, "Ag": 26.7, "Ga": 23.0}}, "structure": {"cell": {"a": 4.649, "b": 11.068, "c": 15.693}, "sites": [["La", "4c", 0, 0.1061, 0.25], ["La", "8f", 0, 0.3981, 0.0977], ["Ag", "4c", 0, 0.8172, 0.25], ["Ag", "8f", 0, 0.114, 0.0429], ["Ga", "8f", 0, 0.3047, 0.6042]], "relaxed_in": "r²SCAN", "starting_structure": "a calculated one from the Alexandria database"}, "ground_state": {"method": "r²SCAN", "program": "our DFT code", "energy_above_hull_meV_per_atom": 58, "magnetic_order": "none"}, "run_times": {"this_property": ["Our DFT code, r²SCAN single point with Bader charges (16 atoms, 288 k-points): 25 s on 16 vCPUs (AMD EPYC)."]}}